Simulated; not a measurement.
{"formula": "Ba3AsN", "space_group": "C2/m", "property": "electric field gradients and quadrupole couplings", "method": {"name": "r²SCAN+rVV10", "program": "dft", "known_error": "In our tests on 74 crystals, 83 quadrupole couplings of various elements lay typically 10% from the measured ones, and within 25% four times in five, though small ones can be far off."}, "notes": ["The gradients are for atoms at rest. Vzz is the tensor's principal value of largest size. A coupling is the size of eQVzz/h, for the isotope's tabulated quadrupole moment Q (Stone, IAEA, INDC(NDS)-0833, 2021). A site's number counts its element's sites in the structure's order.", "The remaining notes are on the crystal's structure and ground state.", "The gap in r²SCAN+rVV10 is typically 20 to 30% too narrow, by our tests."], "caution": "Some of these results are doubtful; see the notes after them.", "structure": {"cell": {"a": 12.582, "b": 7.268, "c": 6.623, "beta": 95.31}, "sites": [["Ba", "4i", 0.165, 0, 0.302], ["Ba", "8j", 0.0825, 0.2468, 0.7767], ["As", "4i", 0.335, 0, 0.7542], ["N", "2a", 0, 0, 0], ["N", "2c", 0, 0, 0.5]], "relaxed_in": "r²SCAN+rVV10", "starting_structure": "a calculated one from the Alexandria database"}, "values": {"sites": {"Ba1": {"Vzz_1e21_V_per_m2": -13.6, "asymmetry": 0.19, "isotope": "137Ba", "quadrupole_coupling_size_MHz": 77.5, "highest_NQR_line_MHz": 39.0}, "Ba2": {"Vzz_1e21_V_per_m2": -9.8, "asymmetry": 0.07, "isotope": "137Ba", "quadrupole_coupling_size_MHz": 55.9, "highest_NQR_line_MHz": 28.0}, "As": {"Vzz_1e21_V_per_m2": 5.48, "asymmetry": 0.7, "Vzz_axis": "at 70° to its shortest bond (to Ba)", "isotope": "75As", "quadrupole_coupling_size_MHz": 41.2, "highest_NQR_line_MHz": 22.2}, "N1": {"Vzz_1e21_V_per_m2": 0.68, "asymmetry": 0.88, "isotope": "14N", "quadrupole_coupling_size_MHz": 0.335, "highest_NQR_line_MHz": 0.326}, "N2": {"Vzz_1e21_V_per_m2": -0.68, "asymmetry": 0.85, "isotope": "14N", "quadrupole_coupling_size_MHz": 0.338, "highest_NQR_line_MHz": 0.326}}}, "ground_state": {"method": "r²SCAN+rVV10", "program": "dft", "energy_above_hull_meV_per_atom": 0, "magnetic_order": "none"}, "notes_on_the_results": {"notes": ["By Löwdin's projections, As's p orbital along the axis of Vzz holds 1.32 electrons, and the two across it 1.35 each on average. These counts move charge from anions to cations, so they compare only between sites with like neighbours, and to about 0.03 electron. In our tests an imbalance of under 0.2 electron followed the gradient poorly.", "Where the asymmetry is near 1, Vzz's sign and axis say little."]}, "run_times": {"this_property": ["r²SCAN+rVV10 single point with electric field gradients (10 atoms, 135 k-points): 10 s on 16 vCPUs (AMD EPYC).", "r²SCAN+rVV10 single point (10 atoms, 135 k-points): 10 s on 16 vCPUs (AMD EPYC).", "Together these used 5.3 vCPU-minutes."]}}